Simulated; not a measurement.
{"formula": "SrCa2Ti2O7", "space_group": "I4/mmm", "property": "Bader charges", "method": {"name": "r²SCAN, with Bader's analysis of the density", "program": "our DFT code", "known_error": "In our tests on over 100 crystals, our DFT code's and VASP's mean charges of an element differed by 0.01 e in the median, and by about 0.3 e at most, in perchlorates, where our DFT code's match a calculation with all the electrons."}, "notes": ["A Bader charge is not an oxidation state: in a salt it's usually smaller, and in an alloy it also counts how the atoms share the space.", "Our own script averages the atoms' charges, and gives any maximum of the density on a bond between two like atoms of a non-metal or metalloid to those atoms.", "The remaining notes are on the crystal's structure and ground state.", "The gap in r²SCAN is typically 20 to 30% too narrow, by our tests."], "structure": {"cell": {"a": 3.869, "c": 19.597}, "sites": [["Sr", "2a", 0, 0, 0], ["Ca", "4e", 0, 0, 0.1854], ["Ti", "4e", 0, 0, 0.3975], ["O", "2b", 0, 0, 0.5], ["O", "4e", 0, 0, 0.2998], ["O", "8g", 0, 0.5, 0.1013]], "relaxed_in": "r²SCAN", "starting_structure": "a calculated one, made by putting other elements into a structure from the Materials Project or the Crystallography Open Database and relaxing it with the learned potential PET-OMat"}, "values": {"mean_charges_e": {"Sr": 1.63, "Ca": 1.6, "Ti": 2.33, "O": -1.35}, "mean_basin_volumes_Å3": {"Sr": 15.4, "Ca": 12.1, "Ti": 6.5, "O": 13.4}}, "ground_state": {"method": "r²SCAN", "program": "our DFT code", "energy_above_hull_meV_per_atom": 21, "magnetic_order": "none"}, "run_times": {"this_property": ["Our DFT code, r²SCAN single point with Bader charges (12 atoms, 256 k-points): 12 s on 4 vCPUs (AMD EPYC)."]}}